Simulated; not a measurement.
{"formula": "KPbPdF6", "space_group": "Imma", "property": "magnetic ground state among collinear orders", "method": {"name": "r²SCAN", "program": "dft", "known_error": "On insulators without a U in our tests, it told rightly whether a magnet has a net moment or is an antiferromagnet in 124 of 135, missed measured ordered moments by 0.4 μB on average, and gave an order to 9 of 22 that really have none. Its competing phases and elements may have used any of our builds. Put on one zero, their energies agreed within 0.13 meV per atom in nine of ten, but about one magnetic run in fifty ended in another state."}, "notes": ["The moments are spins alone, and a site's is that within a sphere whose radius is about 0.4 of its atom's shortest bond.", "The values with spin–orbit coupling rest on a further run, with no atom moved and the spins started along c. All the others leave it out."], "caution": "Some of these results are doubtful; see the notes after them.", "structure": {"cell": {"a": 7.769, "b": 7.943, "c": 10.079}, "sites": [["K", "4e", 0, 0.25, 0.6623], ["Pb", "4c", 0.25, 0.25, 0.25], ["Pd", "4a", 0, 0, 0], ["F", "4e", 0, 0.25, 0.0787], ["F", "4e", 0, 0.25, 0.3916], ["F", "16j", 0.1762, 0.0418, 0.8653]], "relaxed_in": "r²SCAN", "starting_structure": "a calculated one from the Alexandria database"}, "values": {"magnetic_order": "antiferromagnetic", "kind_of_order_is_decided_in_this_method": true, "net_moment_μB_per_formula_unit": 0.0, "site_moments_μB": {"Pd": [0.56, -0.56]}, "with_spin_orbit": {"sizes_of_spin_moments_μB": {"Pd": 0.56}}, "without_it_on_the_same_k_points": {"sizes_of_spin_moments_μB": {"Pd": 0.56}}, "list_of_orders_from_another_structure_or_filling": [{"order": "the ground state's order (spins opposed in all of the Pd–Pd pairs at 4.00 Å and none at 6.34 Å)", "energy_meV_per_magnetic_atom": -126}, {"order": "spins opposed in all of the Pd–Pd pairs at 4.00 Å and half at 6.34 Å", "energy_meV_per_magnetic_atom": -126}, {"order": "spins opposed in all of the Pd–Pd pairs at 4.00 Å and all at 6.34 Å", "energy_meV_per_magnetic_atom": -125}, {"order": "spins opposed in half of the Pd–Pd pairs at 4.00 Å and half at 6.34 Å", "energy_meV_per_magnetic_atom": -68}, {"order": "parallel spins (0.3 μB on Pd)", "energy_meV_per_magnetic_atom": 0}]}, "ground_state": {"method": "r²SCAN", "program": "dft", "energy_above_hull_meV_per_atom": 49}, "notes_on_the_results": {"notes": ["By their coarse meshes of k-points, the list's energies can be several meV off.", "The runs in the list of orders had another structure, spin state or filling of the orbitals than the ground state, so their energies don't measure the coupling of its spins.", "Spins are opposed in all of the Pd–Pd pairs at 3.97 Å. The spins form alternating (010) layers, 4.0 Å apart.", "This is the lowest state found from 12 collinear starts. The list's distances and energies, per Pd, are from rougher runs with fewer k-points, on the structure to which parallel spins first relaxed. With the two compared states relaxed and with the full k-points, this state lies 80 meV per Pd below parallel spins. The list leaves out further states, from +7.7 up. In the list, the state at 0 is a metal.", "Parallel spins gain 51 meV per Pd when they are relaxed from the opposed order's symmetrised structure and larger moments. That shifts atoms by up to 0.23 Å, and the gain includes any tilts or other moves that come with it. The comparison of the orders is with that state.", "Without a U, the gap in r²SCAN of a compound with moments on an open d shell can be several times too narrow."]}}